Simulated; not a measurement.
{"formula": "VPd8Al2", "space_group": "C2/m", "property": "plasma frequency and Fermi velocity", "method": {"name": "r²SCAN", "program": "The DFT code and BoltzTraP2 26.3.1", "known_error": "In our tests on 28 metals, its plasma frequencies missed the measured ones by 13% in the median and were mostly too high, most of all in the magnets Fe and FeSn, at 1.7 and 2.6 times the measured."}, "notes": ["BoltzTraP2 interpolated the bands from 7802 irreducible k-points. The sums over the Fermi surface are at 300 K, without spin–orbit coupling, averaged over magnetic domains. The plasma frequency is Drude's, unscreened. All electrons are taken to have one mean free path λ, which isn't calculated. Correlations that make electrons heavier are left out.", "These are the figures of the magnetic order that is given, and can change much with that order.", "The remaining notes are on the crystal's structure and ground state.", "r²SCAN can give a metal moments that are too large, or that the real one lacks, and can choose the wrong order."], "structure": {"cell": {"a": 13.566, "b": 4.038, "c": 6.227, "beta": 109.87}, "sites": [["V", "2a", 0, 0, 0], ["Pd", "4i", 0.1059, 0, 0.4621], ["Pd", "4i", 0.1769, 0, 0.9288], ["Pd", "4i", 0.3487, 0, 0.7903], ["Pd", "4i", 0.4598, 0, 0.2676], ["Al", "4i", 0.2836, 0, 0.3446]], "relaxed_in": "r²SCAN", "starting_structure": "a calculated one from the Alexandria database"}, "values": {"plasma_frequency_eV": 2.95, "rms_fermi_velocity_1e5_m_per_s": 3.38, "resistivity_times_mean_free_path_1e-16_ohm_m2": 21.4, "lowest_plasma_frequency_eV": 2.64, "highest_plasma_frequency_eV": 3.12, "resistivity_times_mean_free_path_along_best_axis_1e-16_ohm_m2": 18.6, "resistivity_times_mean_free_path_along_worst_axis_1e-16_ohm_m2": 26.6}, "ground_state": {"method": "r²SCAN", "program": "dft", "energy_above_hull_meV_per_atom": 40, "magnetic_order": "antiferromagnetic"}, "notes_on_the_results": {"notes": ["The plasma frequency is 3.12 eV along b, 3.06 normal to the ab plane and 2.64 along a, with a root mean square of 2.95. On their own k-mesh, these sums have 0.42 states per eV and atom at the Fermi level.", "The resistivity times λ is 18.6 × 10⁻¹⁶ Ω m² along b, 20.4 at 8° from the normal to the ab plane and 26.6 at 8° from a, with a harmonic mean of 21.4."]}, "run_times": {"this_property": ["r²SCAN single point with band energies, 55 runs (22 atoms, 294 k-points, spin-polarised): from 90 s (bands at 128 k-points) to 5.6 min (bands at 247 k-points) on 16 vCPUs, summing to 2.6 h.", "BoltzTraP2, band interpolation and Boltzmann transport, 4 runs (22 atoms, 22 bands): from 6 s (128 irreducible k-points) to 50 s (2,722 irreducible k-points) on 4 vCPUs (AMD EPYC), summing to 75 s.", "BoltzTraP2, band interpolation and Boltzmann transport (22 atoms, 22 bands, 7,802 irreducible k-points): 2.2 min on 32 vCPUs (AMD EPYC).", "Together these used 43 vCPU-hours."]}}